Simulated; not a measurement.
{"formula": "Cu3Au", "space_group": "Pm-3m", "property": "relaxed structure and ground state", "method": {"name": "PBEsol", "program": "dft", "in_general": "The crystal is relaxed with density functional theory in a plane-wave PAW code, using PBEsol, a GGA functional, with spin. DFT starts from a learned potential's guess (PET-MAD or PET-OMat) where that lies near the starting structure, and from the starting structure too where the guess goes far. A few collinear magnetic orders are tried wherever a moment survives, and the relaxation keeps the starting symmetry unless such an order lowers it. All this is at 0 K, for perfectly ordered crystals, without zero-point energy, spin–orbit coupling, a Hubbard U or long-range dispersion forces."}, "values": {"volume_Å3_per_atom": 12.8, "density_g_per_cm3": 12.57, "formation_energy_eV_per_atom": -0.043, "band_gap_eV": 0.0, "magnetic_order": "none"}, "structure": {"cell": {"a": 3.713}, "sites": [["Cu", "3c", 0, 0.5, 0.5], ["Au", "1a", 0, 0, 0]], "relaxed_in": "PBEsol", "starting_structure": "a measured one from the Crystallography Open Database", "before_relaxation": {"space_group": "Pm-3m", "cell": {"a": 3.74}, "sites": [["Cu", "3c", 0, 0.5, 0.5], ["Au", "1a", 0, 0, 0]]}}, "measured": ["Measured at an unlisted temperature: a = 3.740 Å (Crystal Structures, page 89, 1973; COD 9013496). The relaxed volume is 2.1% smaller."], "notes_on_the_results": {"notes": ["Relaxed Cu₃Au: space group Pm-3m, 4 atoms in the primitive cell, 12.80 Å³ per atom, 12.57 g/cm³", "Neighbours: Cu has 8 Cu at 2.63 Å and 4 Au at 2.63 Å [cuboctahedron]. Au has 12 Cu at 2.63 Å [cuboctahedron]. The shortest Au–Au distance is 3.71 Å.", "Formation energy: −0.043 eV per atom, from fcc Cu (space group Fm-3m) and fcc Au (space group Fm-3m).", "Magnetism: no moments. No lower state came from starting with parallel spins.", "Band gap (PBEsol): none, so it is a metal. The density of states at the Fermi level, averaged over about 0.1 eV, is 0.27 per eV per atom."]}, "run_times": {"this_calculation": ["PBEsol single point, 4 runs (4 atoms): from 1 s (686 k-points, light settings) to 3 s (686 k-points, spin-polarised, light settings) on 4 vCPUs (AMD EPYC), summing to 9 s.", "PBEsol relaxation, 2 runs (4 atoms, 4 steps): 5 s (686 k-points) and 17 s (4,394 k-points) on 4 vCPUs (AMD EPYC).", "PBEsol single point with band energies (4 atoms, 864 k-points, bands at 146 k-points): 3 s on 4 vCPUs (AMD EPYC).", "Together these used 2.3 vCPU-minutes."]}}